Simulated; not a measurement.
{"formula": "Ca2Rh4ZnAs3", "space_group": "P-4m2", "property": "Bader charges", "method": {"name": "r²SCAN, with Bader's analysis of the density", "program": "our DFT code", "known_error": "In our tests on over 100 crystals, our DFT code's and VASP's mean charges of an element differed by 0.01 e in the median, and by about 0.3 e at most, in perchlorates, where our DFT code's match a calculation with all the electrons."}, "notes": ["Sites are numbered by element in the order of the structure's list, and are given only where an element's atoms differ by 0.05 e or more.", "A Bader charge is not an oxidation state: in a salt it's usually smaller, and in an alloy it also counts how the atoms share the space.", "Our own script averages the atoms' charges, and gives any maximum of the density on a bond between two like atoms of a non-metal or metalloid to those atoms.", "Electrons between the atoms, as in an electride, count as an atom's unless the density has a maximum there."], "structure": {"cell": {"a": 4.151, "c": 10.197}, "sites": [["Ca", "2g", 0, 0.5, 0.2547], ["Rh", "1a", 0, 0, 0], ["Rh", "1b", 0.5, 0.5, 0], ["Rh", "2g", 0, 0.5, 0.6317], ["Zn", "1c", 0.5, 0.5, 0.5], ["As", "1d", 0, 0, 0.5], ["As", "2g", 0, 0.5, 0.8645]], "relaxed_in": "r²SCAN", "starting_structure": "a calculated one from the Alexandria database"}, "values": {"mean_charges_e": {"Ca": 1.43, "Rh": -0.56, "Zn": 0.33, "As": -0.31}, "charges_of_unlike_sites_e": {"Rh1": -0.34, "Rh2": -0.35, "Rh3": -0.78, "As1": -0.36, "As2": -0.28}, "mean_basin_volumes_Å3": {"Ca": 13.2, "Rh": 19.8, "Zn": 13.4, "As": 18.9}}, "ground_state": {"method": "r²SCAN", "program": "our DFT code", "energy_above_hull_meV_per_atom": 32, "magnetic_order": "none"}, "run_times": {"this_property": ["Our DFT code, r²SCAN single point with Bader charges (10 atoms, 486 k-points): 70 s on 4 vCPUs (Intel Xeon)."]}}